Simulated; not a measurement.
{"formula": "Mg8Sn3Ge", "space_group": "Pm-3m", "property": "Bader charges", "method": {"name": "r²SCAN, with Bader's analysis of the density", "program": "our DFT code", "known_error": "In our tests on over 100 crystals, our DFT code's and VASP's mean charges of an element differed by 0.01 e in the median, and by about 0.3 e at most, in perchlorates, where our DFT code's match a calculation with all the electrons."}, "notes": ["A Bader charge is not an oxidation state: in a salt it's usually smaller, and in an alloy it also counts how the atoms share the space.", "Our own script averages the atoms' charges, and gives any maximum of the density on a bond between two like atoms of a non-metal or metalloid to those atoms.", "The values leave out spin–orbit coupling.", "The remaining notes are on the crystal's structure and ground state.", "The ground state's two gaps alone don't show whether spin–orbit coupling has inverted the bands.", "With spin–orbit coupling a gap in r²SCAN is usually too narrow, unless the bands are inverted, so it needn't be nearer the real one than the gap without."], "caution": "The crystal's structure or ground state is in some doubt; see the notes after the results.", "structure": {"cell": {"a": 6.665}, "sites": [["Mg", "8g", 0.2449, 0.2449, 0.2449], ["Sn", "3c", 0, 0.5, 0.5], ["Ge", "1a", 0, 0, 0]], "relaxed_in": "r²SCAN", "starting_structure": "a calculated one from the Alexandria database"}, "values": {"mean_charges_e": {"Mg": 1.53, "Sn": -3.05, "Ge": -3.05}, "mean_basin_volumes_Å3": {"Mg": 7.9, "Sn": 59.8, "Ge": 53.3}}, "ground_state": {"method": "r²SCAN", "program": "our DFT code", "energy_above_hull_meV_per_atom": 12, "magnetic_order": "none"}, "notes_on_the_results": {"notes": ["The remaining notes are on the crystal's structure and ground state.", "In r²SCAN, a gap as narrow as this crystal's is often half the real one, or less."]}, "run_times": {"this_property": ["Our DFT code, r²SCAN single point with Bader charges (12 atoms, 128 k-points): 15 s on 4 vCPUs (AMD EPYC)."]}}